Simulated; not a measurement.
{"formula": "BaFeIrP2", "space_group": "I-4m2", "property": "electric field gradients and quadrupole couplings", "method": {"name": "r²SCAN", "program": "dft", "known_error": "These runs use the DFT code's usual PAW data, as the ground state did."}, "notes": ["The gradients are for atoms at rest. Vzz is the tensor's principal value of largest size. A coupling is the size of eQVzz/h, for the isotope's tabulated quadrupole moment Q (Stone, IAEA, INDC(NDS)-0833, 2021).", "Spin–orbit coupling is left out, which can move the gradients at and beside Ir. In our tests it moved some heavy elements' by next to nothing, and Bi's in Bi₂Se₃ by over half.", "The gradients are those of the magnetic state, whose order, uneven filling of the orbitals or slight distortion can give a site a gradient or an asymmetry that the structure's symmetry forbids. Where it makes a site's atoms differ, the largest is given. An NQR line leaves out the hyperfine field of that order, which would split it.", "The remaining notes are on the crystal's structure and ground state.", "r²SCAN puts the magnetic metals Cr, Fe and Co too low in energy beside many of their compounds, so one that has been made can seem unstable, most of all where that element is among its competing phases.", "r²SCAN can give a metal moments that are too large, or that the real one lacks, and can choose the wrong order."], "caution": "Some of these results are doubtful; see the notes after them.", "structure": {"cell": {"a": 3.96, "c": 12.5}, "sites": [["Ba", "2a", 0, 0, 0], ["Fe", "2c", 0, 0.5, 0.25], ["Ir", "2d", 0, 0.5, 0.75], ["P", "4e", 0, 0, 0.3455]], "relaxed_in": "r²SCAN", "starting_structure": "a calculated one from the Open Quantum Materials Database"}, "values": {"sites": {"Ba": {"Vzz_1e21_V_per_m2": -9.33, "asymmetry": 0.09, "isotope": "137Ba", "quadrupole_coupling_size_MHz": 53.2, "highest_NQR_line_MHz": 26.7}, "Fe": {"Vzz_1e21_V_per_m2": 3.22, "asymmetry": 0.42}, "Ir": {"Vzz_1e21_V_per_m2": 15.9, "asymmetry": 0.06, "Vzz_axis": "along c", "isotope": "191Ir", "quadrupole_coupling_size_MHz": 315, "highest_NQR_line_MHz": 157}, "P": {"Vzz_1e21_V_per_m2": 2.17, "asymmetry": 0.22}}}, "ground_state": {"method": "r²SCAN", "program": "dft", "energy_above_hull_meV_per_atom": 30, "magnetic_order": "antiferromagnetic"}, "notes_on_the_results": {"notes": ["By Löwdin's projections in the DFT code, Ir's d orbitals hold 8.09 electrons, and dxy + dx²−y² − (dxz + dyz)/2 − dz² is −0.10, with z along the axis of Vzz. These counts move charge from anions to cations, so they compare only between sites with like neighbours, and to about 0.03 electron. A positive imbalance makes Vzz more positive, but uneven p orbitals, which aren't counted, often outweigh it.", "The gradient at Ir is less sure than the known error says.", "At Ba, Fe and P, a coarser mesh of k-points may change the gradient by up to a quarter, or by 0.04 × 10²¹ V/m² where it is small.", "The remaining notes are on the crystal's structure and ground state.", "In its magnetic order, a distortion strains the crystal by up to 0.4%, which is averaged out in the structure that is given."]}, "run_times": {"this_property": ["r²SCAN single point with electric field gradients (10 atoms, 2,048 k-points, spin-polarised): 2.6 min on 16 vCPUs (Intel Xeon).", "r²SCAN single point with electric field gradients on a coarser k-mesh as a check (10 atoms, 900 k-points, spin-polarised): 4.0 min on 4 vCPUs (Intel Xeon).", "r²SCAN single point (10 atoms, 504 k-points, spin-polarised): 67 s on 16 vCPUs (AMD EPYC).", "Together these used 75 vCPU-minutes."]}}